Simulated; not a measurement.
{"formula": "LaY2Si4", "space_group": "Immm", "property": "electric field gradients and quadrupole couplings", "method": {"name": "r²SCAN", "program": "dft", "known_error": "In our tests on 74 crystals, 83 quadrupole couplings of various elements lay typically 10% from the measured ones, and within 25% four times in five, though small ones can be far off."}, "notes": ["The gradients are for atoms at rest. Vzz is the tensor's principal value of largest size. A coupling is the size of eQVzz/h, for the isotope's tabulated quadrupole moment Q (Stone, IAEA, INDC(NDS)-0833, 2021). A site's number counts its element's sites in the structure's order."], "caution": "Some of these results are doubtful; see the notes after them.", "structure": {"cell": {"a": 3.911, "b": 4.393, "c": 17.606}, "sites": [["La", "2a", 0, 0, 0], ["Y", "4j", 0.5, 0, 0.1829], ["Si", "4i", 0, 0, 0.4322], ["Si", "4j", 0.5, 0, 0.3503]], "relaxed_in": "r²SCAN", "starting_structure": "a calculated one from the Alexandria database"}, "values": {"sites": {"La": {"Vzz_1e21_V_per_m2": -3.71, "asymmetry": 0.81, "Vzz_axis": "along a", "isotope": "139La", "quadrupole_coupling_size_MHz": 18.5, "highest_NQR_line_MHz": 3.68}, "Y": {"Vzz_1e21_V_per_m2": 0.71, "asymmetry": 0.62}, "Si1": {"Vzz_1e21_V_per_m2": -4.03, "asymmetry": 0.24}, "Si2": {"Vzz_1e21_V_per_m2": -2.88, "asymmetry": 0.18}}}, "ground_state": {"method": "r²SCAN", "program": "dft", "energy_above_hull_meV_per_atom": 0, "magnetic_order": "none"}, "notes_on_the_results": {"notes": ["At Y, Si1 and Si2, a coarser mesh of k-points may change the gradient by up to a quarter, or by 0.04 × 10²¹ V/m² where it is small.", "Where the asymmetry is near 1, Vzz's sign and axis say little."]}, "run_times": {"this_property": ["r²SCAN single point with electric field gradients, 2 runs (7 atoms): 8 s (1,296 k-points) and 15 s (3,087 k-points) on 16 vCPUs (AMD EPYC)."]}}